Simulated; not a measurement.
{"formula": "CaNi3PtB", "space_group": "P6/mmm", "property": "optical response and colour of a metal", "method": {"name": "r²SCAN", "program": "dft", "known_error": "In our tests on 21 metals, its reflectance near 633 nm missed the measured one by 4 percentage points in the median, but by 19 to 28 in copper, TiN and AuAl₂, and in an earlier test by 38 in VN."}, "notes": ["The spectrum is that of independent particles, without local fields or spin–orbit coupling. The free electrons' damping isn't calculated, but taken as 0.1 eV. The transitions between bands are smeared by 0.1 eV, and their lifetimes, which would smooth peaks and dips, are left out.", "A reflectance is a flat surface's at normal incidence, and the colour is that of its mirror reflection in daylight. They and ε are means over polarisations. The film is free-standing and has that mean ε, and the sunlight is AM1.5G. The sphere is far smaller than the wavelength, and a value for a range is a mean over photon energy.", "The lowest plasmon is taken as the first energy at which ε₁ rises through zero with an ε₂ under 2, or under 5 if that zero is sharp. The strongest peak of energy loss can lie far higher. Over 8 eV ε₁ often grazes zero, so the plasmon can be many eV wide, and another zero could have counted. Its energy hasn't been tested against measurement."], "values": {"unscreened_plasma_energy_of_free_electrons_eV": 3.35, "least_unscreened_plasma_energy_over_polarisations_eV": 3.07, "polarisation_of_plasmon_and_onset": "along c", "lowest_plasmon_eV": 8.84, "interband_onset_eV": null, "reflectance_percent": {"450 nm": 50, "550 nm": 52, "633 nm": 54, "650 nm": 54}, "permittivity_at_633_nm": {"ε1": -3.1, "ε2": 20}, "interband_ε2": {"0.5 eV": 53, "0.75 eV": 54, "1 eV": 39, "1.25 eV": 30, "1.5 eV": 21, "2 eV": 19, "3 eV": 13, "5 eV": 6.2}, "plasmonic_quality_−ε1/ε2_at_633_nm": 0.16, "colour_CIELAB": {"L*": 78, "a*": 1, "b*": 3, "C*": 3}, "sunlight_absorbed_by_an_opaque_piece_percent": 42, "daylight_through_a_10_nm_film_percent": 27, "width_of_hyperbolic_range_eV": 0.0, "absorption_of_a_small_sphere_in_water_um2_per_um3": {"400 to 700 nm": 17, "700 to 1350 nm": 5.8}, "mean_interband_ε2_from_800_to_2500_nm": 39}, "structure": {"cell": {"a": 5.094, "c": 6.99}, "sites": [["Ca", "1a", 0, 0, 0], ["Ca", "1b", 0, 0, 0.5], ["Ni", "6i", 0.5, 0, 0.3075], ["Pt", "2c", "1/3", "2/3", 0], ["B", "2d", "1/3", "2/3", 0.5]], "relaxed_in": "r²SCAN", "starting_structure": "a calculated one from the Open Quantum Materials Database"}, "ground_state": {"method": "r²SCAN", "program": "dft", "energy_above_hull_meV_per_atom": 47, "magnetic_order": "none"}, "notes_on_the_results": {"notes": ["The free electrons' plasma energy is 3.35 eV (3.1 across c and 3.8 along c). The plasmon is given for light polarised along c, where the crystal conducts best. That polarisation's ε₁ first rises through zero at 1.59 eV, but with an ε₂ of 21 that is too damped to count as a plasmon. The lowest zero that is sharp, or has little loss, is the plasmon at 8.84 eV.", "For light polarised along c, the ε₂ of the transitions between bands is already over 1 at 0.3 eV, the lowest energy that is looked at, so no onset is given. A clear window, in which it stays under 1 just above the plasmon, is looked for only where the plasmon lies under 5 eV.", "At 633 nm, by axis, ε is 1.2 + 15i across c and −12 + 28i along c. Depending on the polarisation, it reflects 48% across c and 67% along c, a contrast of 20 points by the unrounded values.", "The absorption of a small sphere of it in water has no strong, clear peak between 0.5 and 5 eV, but rises to 73 μm² per μm³ by 5 eV. The sphere's plasmon needs ε₁ near −3.5 and a small ε₂.", "From 5.24 eV to 6.12 eV, ε₁ is negative for one polarisation and positive for another, and that is the widest of several such stretches. But to count as hyperbolic it has to be larger in size than ε₂ in both, and no such range is 0.05 eV wide. Within that stretch it comes nearest at 5.80 eV, where ε is 1.1 + 5.6i across c and −3.1 + 4.4i along c."]}, "run_times": {"this_property": ["r²SCAN single point with independent-particle optics (12 atoms, 567 k-points, 187 bands, k·p interpolation between the k-points): 3.1 min on 4 vCPUs (AMD EPYC)."]}}